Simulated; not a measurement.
{"formula": "Cu2ZrSn2S5", "space_group": "C2/m", "property": "relaxed structure and formation energy", "method": {"name": "r²SCAN", "program": "dft", "known_error": "On compounds other than oxides and halides in our tests, it missed measured formation enthalpies by 0.06 eV per atom and volumes by 1.6% on average. Its competing phases and elements may have used any of our builds. Put on one zero, their energies agreed within 0.13 meV per atom in nine of ten, but about one magnetic run in fifty ended in another state."}, "notes": ["A learned potential took the relaxation's first steps, and DFT finished it. No distortion of lower symmetry was looked for, except any that an order of spins or orbitals brings, so the crystal may be unstable against one.", "The values with spin–orbit coupling rest on a further run, with no atom moved. All the others leave it out.", "The hull is built from a list of measured and predicted phases of these elements, in the same method. Most of those were relaxed by a learned potential and then loosely by DFT, which in a few left the potential's cell as it was.", "In our tests the cohesive energies of 22 transition metals missed by 0.4 eV per atom on average, and a compound carries its elements' errors in proportion.", "A label such as S1 counts that element's sites, in the structure's order.", "Our list of phases has no other structure of this formula, so none was compared.", "r²SCAN puts Cu's and Ag's filled d levels too high, so such a compound's gap is typically 0.6 to 1.1 eV too narrow, and can close."], "caution": "Some of these results are doubtful; see the notes after them.", "values": {"formation_energy_eV_per_atom": -0.774, "energy_above_hull_meV_per_atom": 52, "cohesive_energy_eV_per_atom": 4.25, "band_gap_eV": 0.36, "gap_is_direct": false, "least_direct_gap_eV": 0.79, "density_g_per_cm3": 4.97, "volume_Å3_per_atom": 20.59, "magnetic_order": "none", "formation_energy_with_spin_orbit_eV_per_atom": -0.769, "band_gap_with_spin_orbit_eV": 0.34, "least_direct_gap_with_spin_orbit_eV": 0.79, "dimensions_of_bonding": 3, "is_polar": false, "nearest_neighbours_Å": {"Cu–S": 2.24, "Zr–S": 2.6, "Sn–S": 2.82}, "neighbours": {"Cu": "4 S (1 at 2.24, 1 at 2.31 and 2 at 2.34 Å) and 2 Zr at 3.05 Å [CuS₄ tetrahedron, angles 105 to 112°]", "Zr": "6 S (4 at 2.60 and 2 at 2.66 Å) and 4 Cu at 3.05 Å [ZrS₆ octahedron, angles 86 to 94°]", "Sn": "6 S at 2.82 to 3.22 Å", "S1": "2 Cu at 2.31 Å (180° apart) and 4 Sn at 2.84 Å", "S2": "2 Cu at 2.34 Å (109° apart), 1 Zr at 2.66 Å and 3 Sn (1 at 2.82 and 2 at 2.90 Å)", "S3": "1 Cu at 2.24 Å, 2 Zr at 2.60 Å and 1 Sn at 3.22 Å"}, "shortest_distances_of_other_pairs_Å": {"Cu–Sn": 3.5, "Cu–Cu": 3.82, "Zr–Zr": 3.82, "Sn–Sn": 3.82}, "lowest_mixture_of_other_formulas": [{"formula": "ZrSnS3", "space_group": "Pnma", "share_of_atoms": 0.5, "formation_energy_eV_per_atom": -1.289, "structure_is_from": "the Materials Project"}, {"formula": "Cu3SnS4", "space_group": "I-42m", "share_of_atoms": 0.267, "formation_energy_eV_per_atom": -0.435, "structure_is_from": "Alexandria"}, {"formula": "SnS", "space_group": "Pnma", "share_of_atoms": 0.133, "formation_energy_eV_per_atom": -0.488, "structure_is_from": "the Materials Project"}, {"formula": "Cu", "share_of_atoms": 0.1}], "energy_above_that_mixture_meV_per_atom": 52}, "structure": {"cell": {"a": 13.517, "b": 3.817, "c": 9.175, "beta": 119.58}, "sites": [["Cu", "4i", 0.4596, 0, 0.7171], ["Zr", "2a", 0, 0, 0], ["Sn", "4i", 0.1786, 0, 0.6498], ["S", "2d", 0, 0.5, 0.5], ["S", "4i", 0.152, 0, 0.3252], ["S", "4i", 0.3819, 0, 0.0329]], "relaxed_in": "r²SCAN", "before_relaxation": {"source": "a calculated one, made by putting other elements into a structure from the Materials Project or the Crystallography Open Database and relaxing it with the learned potential PET-OMat", "space_group": "C2/m", "cell": {"a": 13.847, "b": 3.801, "c": 9.221, "beta": 120.25}, "sites": [["Cu", "4i", 0.4607, 0, 0.718], ["Zr", "2a", 0, 0, 0], ["Sn", "4i", 0.1792, 0, 0.6513], ["S", "2d", 0, 0.5, 0.5], ["S", "4i", 0.1505, 0, 0.3262], ["S", "4i", 0.3821, 0, 0.0283]]}}, "notes_on_the_results": {"notes": ["With a gap as narrow as this crystal's, r²SCAN can put the wrong valley lowest, as it does in Ge.", "Through its 4 S, Cu shares edges with 2 Zr and 3 Sn, and corners with 3 Cu (Cu–S–Cu 109 to 180°) and 5 Sn. Through its 6 S, Zr shares edges with 4 Cu, 2 Zr and 4 Sn, and corners with 2 Sn. Through its 6 S, Sn shares edges with 3 Cu, 2 Zr and 5 Sn, and corners with 5 Cu, 1 Zr and 2 Sn (Sn–S–Sn 180°).", "The formation energy is relative to fcc Cu, ω-Zr (lower in r²SCAN than its usual form), grey Sn and orthorhombic S₈.", "No moments survive from a start with parallel spins.", "The band gap is indirect, from the zone-boundary point k = (1, 0, 0) to a point near k = (0, 0.48, 0). The least direct gap lies at the zone-boundary point k = (1, 0, 0). Here k is in the reciprocal axes of the conventional cell."]}, "run_times": {"relaxation_and_ground_state": ["The learned potential PET-MAD, first guess at the structure, which DFT may not use (10 atoms): 14 s on 4 vCPUs (AMD EPYC).", "r²SCAN single point, 3 runs (10 atoms): from 12 s (81 k-points) to 19 s (240 k-points) on 4 vCPUs (AMD EPYC), summing to 46 s.", "r²SCAN relaxation, 2 runs (10 atoms): 12 s (108 k-points, 8 steps) and 12 s (200 k-points, 2 steps) on 16 vCPUs (AMD EPYC).", "r²SCAN single point with band energies (10 atoms, 108 k-points, bands at 169 k-points): 17 s on 16 vCPUs (AMD EPYC).", "r²SCAN single point with band energies (10 atoms, 108 k-points, bands at 41 k-points): 19 s on 4 vCPUs (AMD EPYC).", "r²SCAN+SOC single point with band energies (10 atoms, 81 k-points, bands at 11 k-points): 12 s on 16 vCPUs (AMD EPYC).", "Together these used 19 vCPU-minutes."]}}